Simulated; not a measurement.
{"formula": "Ga2SbAs", "space_group": "P-4m2", "property": "phonon-limited carrier mobility", "of": {"carriers": "holes"}, "method": {"name": "An attempt at the Boltzmann equation with all phonons and electron–phonon matrix elements in PBEsol at the structure given", "program": "ABINIT 10.8.3"}, "notes": ["The remaining notes are on the crystal's structure and ground state.", "The ground state's two gaps alone don't show whether spin–orbit coupling has inverted the bands.", "With spin–orbit coupling a gap in r²SCAN+rVV10 is usually too narrow, unless the bands are inverted, so it needn't be nearer the real one than the gap without."], "caution": "Some of these results are doubtful; see the notes after them.", "structure": {"cell": {"a": 4.157, "c": 5.88}, "sites": [["Ga", "2g", 0, 0.5, 0.2672], ["Sb", "1a", 0, 0, 0], ["As", "1c", 0.5, 0.5, 0.5]], "relaxed_in": "r²SCAN+rVV10", "starting_structure": "an ordered model of a disordered alloy, made by putting other elements into a structure from the Materials Project or the Crystallography Open Database and relaxing it with the learned potential PET-OMat"}, "values": {"drift_mobility_300K_cm2_per_V_s": null}, "ground_state": {"method": "r²SCAN+rVV10", "program": "our DFT code", "energy_above_hull_meV_per_atom": 35, "magnetic_order": "none"}, "notes_on_the_results": {"notes": ["No value is given, since we calculate the scattering in PBEsol, in which this crystal's valence and conduction bands overlap or lie under 0.1 eV apart, or else meet once spin–orbit coupling is added.", "The remaining notes are on the crystal's structure and ground state.", "In r²SCAN+rVV10, a gap as narrow as this crystal's is often half the real one, or less."], "on_the_method": {"known_error": "It leaves out defects, dopants, polarons and two-phonon scattering, and our tests, in which ten mobilities came out 0.7 to 3.2 times those measured, had no run that failed a check, as this one did."}}, "run_times": {"this_property": ["ABINIT, PBEsol search for band valleys with its ground state (4 atoms): 72 s on 32 vCPUs (Intel Xeon)."]}}